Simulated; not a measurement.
{"material": "amorphous SiO₂/largely crystalline HfO₂ with an oxide layer of 50% Gd and 50% Nb", "family": "dipole layers between amorphous silica and largely crystalline hafnia", "design": {"dopant": "Nb", "codopant": "Gd", "share": 50}, "added_cations_1e14_per_cm2": {"Gd": 3.63, "Nb": 3.63}, "method": "Learned potentials made this structure. NEP89 quenched the two films, and PET-MAD relaxed them, and then, with every mass set to 25 u, melted the middle of the stack at 5000 K, held it at 3200 K for 4.5 ps, cooled it to 1400 K in 9 ps and then to 100 K, and relaxed it. r²SCAN in VASP at 420 eV (PAW, Γ point, dipole correction) then relaxed it for up to 12 steps, towards 0.12 eV/Å. Atoms tagged 0 stayed where the potentials put them, and those tagged 2 moved as one body. A threshold shift is the vacuum step of a blank, which is the same stack with a layer of HfO₂, less this stack's. The learned potential is poor for open 4f shells, so it melted Y in place of Gd, and only the DFT relaxation tells the two apart. There Gd is trivalent, with its 4f electrons held in the core, so their levels are left out of the gap. Our DFT code has no PAW file of Eu, Gd or Yb with 4f in the core, so VASP calculated these cells. The undoped ones are our DFT code's.", "check_against_measurements": "This method missed its check: for six elements, differences between mean shifts were 0.32 V off, where 0.25 was allowed and predicting no change gives 0.44. That supports a large change's direction, and not its size. The other quantities are unchecked. Measured with Gd alone, in other stacks: about −0.35 V from a cap of unknown dose, though +0.11 V without the gate's silicon overlayer (Caraveo-Frescas et al., Applied Physics Letters, 2012). No measured shift was compared for Nb.", "limits": "There is no silicon channel, gate metal or fixed charge, and the layer was put at the interface by hand. The potentials have no explicit long-range electrostatics. PET-MAD's energies favour large dipoles more than r²SCAN's do, so it probably exaggerates differences between layers. The slab's free faces can set its gap. The melt's height is fixed by an assumed volume for each oxide, which the added thickness mostly repeats.", "note": "This is one small glass. Its step scatters from glass to glass by 0.6 to 1.2 V, depending on the layer, so only the mean of many is a prediction. A state's shares are of its weight inside VASP's PAW spheres, and another division would give other shares.", "zero_of_the_shifts": "The blank only adds HfO₂ to HfO₂, which should shift nothing, yet its vacuum step lies 0.26 ± 0.05 V from that of the stack with no layer, for an unknown cause. So the zero of these shifts is unsure by about that much, and those from the blank were mostly more negative than the measured ones. This layer's mean shift is negative from the blank and positive from the stack with no layer, so the calculation doesn't show which way it moves a threshold.", "threshold_shift_of_all_cells_V": {"mean": -0.213, "standard_error": 0.074, "cells": 127, "mean_from_the_stack_with_no_layer": 0.05}, "r2SCAN": {"vacuum_step_hafnia_less_silica_eV": -1.471, "slab_gap_eV": 2.889, "highest_filled_state_shares": {"Si": 0.01, "O": 0.92, "Hf": 0.05, "Nb": 0.01, "Gd": 0.01}, "lowest_empty_state_shares": {"Si": 0.01, "O": 0.18, "Hf": 0.0, "Nb": 0.81, "Gd": 0.0}, "threshold_shift_V": -0.381, "largest_force_left_eV_per_angstrom": 0.279, "dopants": {"Gd": {"effective_coordination_number": 5.13, "oxygen_bond_angstrom": 2.264, "share_of_its_oxygens_on_Si": 0.25, "share_of_its_oxygens_on_Hf": 0.65}, "Nb": {"effective_coordination_number": 4.57, "oxygen_bond_angstrom": 1.937, "share_of_its_oxygens_on_Si": 0.21, "share_of_its_oxygens_on_Hf": 0.63}}, "Si_O_Si_bridges": 44, "oxygens_on_one_Si": 8, "O_O_bonds": 0}, "structure_from_the_learned_potentials": {"cell_angstrom": [10.5, 10.5, 29.0], "elements": "Si Si Si O O O O O Si O O O O O O O O O Si O Si O O O Si O O O O O Si O Si O O Si Si O Si Si Si O O O Si O O O Si O O Si O Si Si O O O O O O O O Si O O O Si Si O Si Si Hf O O Hf Hf O Hf O O O O O O Hf O Hf O Hf Hf O O Hf Hf O O O O Hf O O Hf O O O O Hf Hf Hf O Hf O O O O O Hf O O O O O Hf O Hf Hf O Hf O O O Hf O Hf O O O O O Hf O O O O Nb O Gd Nb O Gd O O O O O O O O O Nb O Gd O Nb O Gd O", "tags": "101000110010010110110100101010110101100011110110011011010001100101011000122122212221121222221212122211121121112211112121112121221111222221211121111111111111111111111111", "positions_angstrom": [[7.464, 7.625, 12.045], [5.356, 6.507, 5.658], [5.52, 1.604, 8.995], [4.18, 5.397, 5.497], [1.628, 4.806, 5.425], [1.114, 8.47, 7.592], [4.874, 2.441, 10.219], [5.215, 4.177, 12.174], [8.049, 5.33, 5.87], [6.78, 2.412, 8.322], [1.655, 2.533, 12.49], [6.089, 2.103, 5.806], [2.906, 4.525, 7.721], [2.172, 10.389, 12.136], [0.042, 10.028, 5.793], [1.483, 8.899, 17.987], [6.638, 6.332, 11.403], [6.75, 5.894, 5.064], [3.039, 5.589, 9.004], [7.36, 8.945, 11.035], [1.043, 8.726, 6.0], [5.478, 8.098, 9.533], [2.514, 9.02, 5.44], [9.442, 9.755, 8.126], [0.208, 1.87, 9.272], [4.476, 9.098, 7.344], [8.872, 7.64, 12.741], [7.927, 3.803, 6.378], [9.998, 0.003, 11.912], [8.487, 1.21, 6.575], [0.385, 4.712, 10.164], [1.22, 0.937, 10.07], [0.017, 8.71, 8.75], [0.304, 4.653, 11.766], [3.513, 2.834, 5.784], [2.55, 1.254, 13.008], [0.483, 3.556, 12.934], [0.571, 7.324, 5.339], [4.574, 1.642, 6.157], [4.758, 7.742, 8.178], [5.222, 2.575, 11.815], [9.235, 1.766, 10.102], [5.983, 0.19, 9.642], [6.469, 8.109, 13.329], [0.358, 5.767, 5.778], [0.777, 3.341, 9.424], [0.758, 8.966, 10.174], [5.62, 6.753, 7.24], [9.351, 6.058, 8.304], [1.627, 5.683, 9.792], [9.39, 5.041, 9.563], [4.083, 9.208, 5.763], [4.254, 5.442, 10.132], [4.842, 8.314, 13.059], [9.804, 0.37, 6.997], [9.574, 7.455, 9.039], [4.896, 7.964, 5.038], [0.142, 5.61, 7.399], [4.504, 1.344, 7.762], [6.768, 1.934, 11.963], [4.355, 6.804, 12.524], [0.369, 1.413, 7.702], [4.37, 0.25, 5.339], [5.104, 5.698, 11.539], [9.456, 5.36, 5.043], [4.839, 9.315, 11.734], [3.315, 7.041, 8.344], [0.929, 10.259, 11.124], [5.879, 9.33, 10.488], [8.207, 6.273, 7.19], [3.06, 4.377, 6.098], [7.349, 2.369, 6.786], [6.398, 7.672, 18.244], [9.919, 5.14, 23.905], [6.423, 7.946, 23.961], [8.347, 9.898, 19.884], [1.173, 9.098, 23.53], [9.921, 10.389, 23.906], [8.17, 3.847, 23.534], [4.91, 0.991, 18.383], [1.171, 7.628, 22.139], [1.17, 5.103, 21.947], [2.92, 5.14, 23.901], [3.007, 6.115, 16.157], [0.667, 3.736, 18.033], [2.921, 1.264, 22.431], [8.166, 3.43, 18.023], [8.173, 9.096, 23.534], [6.418, 2.697, 23.962], [6.42, 1.26, 22.436], [1.171, 3.848, 23.529], [8.169, 2.376, 22.148], [4.913, 3.518, 18.16], [2.922, 6.514, 22.431], [8.099, 4.974, 19.792], [4.68, 10.353, 21.948], [4.527, 8.776, 18.119], [2.922, 7.95, 23.956], [4.676, 5.104, 21.949], [4.672, 3.847, 23.531], [1.14, 1.157, 18.343], [3.002, 6.271, 20.315], [1.284, 10.212, 19.818], [8.172, 7.627, 22.145], [4.587, 6.149, 18.252], [8.076, 6.322, 14.98], [8.17, 5.1, 21.951], [2.949, 7.556, 18.718], [7.839, 5.017, 16.266], [3.124, 2.117, 18.227], [4.674, 7.628, 22.143], [9.919, 1.261, 22.434], [2.95, 8.974, 20.146], [9.994, 0.933, 20.314], [1.283, 6.389, 18.351], [6.372, 6.258, 20.316], [8.17, 10.351, 21.951], [6.559, 2.164, 18.692], [6.42, 5.138, 23.908], [8.198, 0.854, 18.542], [2.947, 3.494, 16.566], [3.105, 0.603, 16.864], [1.17, 10.353, 21.947], [9.857, 2.243, 18.627], [9.924, 7.949, 23.957], [4.718, 10.134, 19.875], [4.675, 9.098, 23.532], [1.169, 2.376, 22.14], [1.001, 4.867, 19.78], [9.788, 1.429, 16.45], [6.393, 0.998, 20.372], [9.818, 6.185, 20.18], [6.422, 6.511, 22.435], [4.672, 2.378, 22.142], [9.92, 6.512, 22.433], [6.422, 10.388, 23.91], [2.922, 10.39, 23.9], [6.48, 3.672, 20.095], [2.919, 2.7, 23.955], [6.453, 9.012, 19.828], [4.704, 4.826, 19.897], [3.011, 1.038, 20.181], [9.922, 2.699, 23.958], [10.196, 8.947, 19.742], [5.813, 4.837, 15.742], [4.266, 4.871, 16.693], [7.281, 5.844, 18.041], [1.097, 4.94, 16.275], [10.166, 7.747, 17.914], [8.252, 0.499, 13.935], [4.929, 10.058, 16.188], [2.073, 0.894, 14.482], [8.159, 3.368, 15.098], [0.582, 4.162, 14.386], [10.053, 8.75, 16.301], [9.541, 2.676, 12.758], [9.787, 3.653, 20.104], [6.592, 1.263, 16.359], [4.123, 1.74, 12.713], [8.376, 8.253, 18.445], [8.19, 1.599, 15.458], [6.6, 8.564, 16.463], [1.139, 0.087, 16.221], [2.849, 3.801, 19.647], [8.644, 1.35, 11.91], [4.263, 9.0, 14.373], [8.273, 8.334, 14.764], [9.708, 6.104, 17.027]]}, "structure_after_r2SCAN": {"cell_angstrom": [10.5, 10.5, 29.0], "elements": "Si Si Si O O O O O Si O O O O O O O O O Si O Si O O O Si O O O O O Si O Si O O Si Si O Si Si Si O O O Si O O O Si O O Si O Si Si O O O O O O O O Si O O O Si Si O Si Si Hf O O Hf Hf O Hf O O O O O O Hf O Hf O Hf Hf O O Hf Hf O O O O Hf O O Hf O O O O Hf Hf Hf O Hf O O O O O Hf O O O O O Hf O Hf Hf O Hf O O O Hf O Hf O O O O O Hf O O O O Nb O Gd Nb O Gd O O O O O O O O O Nb O Gd O Nb O Gd O", "tags": "101000110010010110110100101010110101100011110110011011010001100101011000122122212221121222221212122211121121112211112121112121221111222221211121111111111111111111111111", "positions_angstrom": [[7.623, 7.476, 11.841], [5.356, 6.507, 5.658], [5.546, 1.559, 8.978], [4.18, 5.397, 5.497], [1.628, 4.806, 5.425], [1.114, 8.47, 7.592], [4.916, 2.353, 10.225], [5.386, 4.109, 12.083], [8.049, 5.33, 5.87], [6.78, 2.412, 8.322], [1.804, 2.438, 12.38], [6.089, 2.103, 5.806], [2.906, 4.525, 7.721], [2.424, 10.334, 12.002], [0.042, 10.028, 5.793], [2.014, 8.317, 17.832], [6.753, 6.234, 11.168], [6.75, 5.894, 5.064], [3.054, 5.576, 8.989], [7.489, 8.866, 10.922], [1.043, 8.726, 6.0], [5.468, 8.076, 9.541], [2.514, 9.02, 5.44], [9.442, 9.755, 8.126], [0.284, 1.823, 9.269], [4.476, 9.098, 7.344], [9.064, 7.393, 12.45], [7.927, 3.803, 6.378], [10.246, -0.089, 11.917], [8.487, 1.21, 6.575], [0.408, 4.695, 10.163], [1.352, 0.897, 9.998], [0.017, 8.71, 8.75], [0.366, 4.572, 11.763], [3.513, 2.834, 5.784], [2.726, 1.187, 12.924], [0.592, 3.407, 12.852], [0.571, 7.324, 5.339], [4.574, 1.642, 6.157], [4.758, 7.742, 8.178], [5.365, 2.498, 11.788], [9.317, 1.602, 10.05], [6.045, 0.14, 9.599], [6.695, 7.872, 13.21], [0.358, 5.767, 5.778], [0.781, 3.313, 9.44], [0.851, 8.927, 10.121], [5.62, 6.753, 7.24], [9.351, 6.058, 8.304], [1.657, 5.66, 9.804], [9.415, 5.043, 9.568], [4.083, 9.208, 5.763], [4.316, 5.352, 10.041], [5.058, 8.131, 12.998], [9.804, 0.37, 6.997], [9.568, 7.457, 9.041], [4.896, 7.964, 5.038], [0.142, 5.61, 7.399], [4.504, 1.344, 7.762], [6.875, 1.811, 11.936], [4.511, 6.691, 12.389], [0.369, 1.413, 7.702], [4.37, 0.25, 5.339], [5.235, 5.595, 11.392], [9.456, 5.36, 5.043], [5.052, 9.263, 11.787], [3.315, 7.041, 8.344], [1.126, 10.208, 11.058], [5.985, 9.289, 10.458], [8.207, 6.273, 7.19], [3.06, 4.377, 6.098], [7.349, 2.369, 6.786], [6.911, 7.107, 18.109], [10.454, 4.544, 23.713], [6.958, 7.351, 23.768], [8.84, 9.34, 19.706], [1.708, 8.502, 23.337], [10.456, 9.794, 23.714], [8.705, 3.251, 23.342], [5.375, 0.453, 18.264], [1.706, 7.032, 21.947], [1.704, 4.508, 21.755], [3.455, 4.544, 23.709], [3.583, 5.643, 16.056], [1.246, 3.127, 17.904], [3.456, 0.668, 22.239], [8.703, 2.863, 17.878], [8.708, 8.501, 23.342], [6.953, 2.101, 23.769], [6.955, 0.665, 22.244], [1.706, 3.252, 23.337], [8.704, 1.78, 21.955], [5.449, 2.975, 18.012], [3.457, 5.918, 22.239], [8.628, 4.394, 19.599], [5.214, 9.757, 21.756], [5.039, 8.229, 17.982], [3.457, 7.354, 23.764], [5.211, 4.508, 21.757], [5.206, 3.252, 23.339], [1.655, 0.568, 18.177], [3.551, 5.704, 20.141], [1.807, 9.635, 19.648], [8.707, 7.031, 21.953], [5.148, 5.616, 18.127], [8.604, 5.863, 14.747], [8.705, 4.505, 21.759], [3.477, 6.977, 18.552], [8.454, 4.575, 16.066], [3.61, 1.596, 18.064], [5.209, 7.032, 21.951], [10.454, 0.666, 22.242], [3.462, 8.399, 19.973], [10.514, 0.357, 20.136], [1.811, 5.806, 18.214], [6.917, 5.683, 20.138], [8.705, 9.756, 21.759], [7.07, 1.607, 18.524], [6.955, 4.542, 23.716], [8.716, 0.288, 18.361], [3.505, 2.969, 16.404], [3.599, 0.159, 16.643], [1.704, 9.757, 21.755], [10.383, 1.665, 18.472], [10.459, 7.353, 23.765], [5.218, 9.563, 19.71], [5.21, 8.502, 23.34], [1.704, 1.781, 21.948], [1.52, 4.279, 19.62], [10.302, 0.91, 16.316], [6.937, 0.412, 20.185], [10.34, 5.609, 19.988], [6.957, 5.915, 22.243], [5.207, 1.782, 21.949], [10.455, 5.917, 22.24], [6.956, 9.792, 23.718], [3.457, 9.794, 23.707], [7.018, 3.114, 19.924], [3.454, 2.104, 23.763], [6.955, 8.454, 19.662], [5.249, 4.261, 19.729], [3.506, 0.455, 20.02], [10.456, 2.103, 23.766], [10.708, 8.396, 19.573], [6.404, 4.378, 15.562], [4.861, 4.348, 16.533], [7.806, 5.289, 17.863], [1.673, 4.414, 16.167], [10.691, 7.203, 17.775], [8.463, 0.147, 13.829], [5.452, 9.599, 16.116], [2.238, 0.788, 14.378], [8.601, 2.896, 14.976], [0.719, 3.931, 14.333], [10.526, 8.178, 16.134], [9.683, 2.506, 12.666], [10.32, 3.084, 19.934], [7.012, 0.862, 16.354], [4.284, 1.711, 12.73], [8.867, 7.703, 18.306], [8.632, 1.144, 15.423], [7.093, 8.007, 16.33], [1.637, -0.455, 16.012], [3.388, 3.248, 19.486], [8.757, 1.153, 11.859], [4.462, 8.684, 14.363], [8.677, 7.898, 14.582], [10.217, 5.511, 16.886]]}, "run_times": ["melt and quench of 2 cells with the learned potential PET-MAD, 64 runs (168 atoms): 2,176 to 6,065 s each on 4 vCPUs (AMD EPYC, Intel Xeon).", "r²SCAN relaxation in VASP, 128 runs (168 atoms): 936 to 8,833 s each on 16 vCPUs (AMD EPYC, Intel Xeon).", "HSE06 single point in VASP, 4 runs (168 atoms): 1,689 to 2,091 s each on 16 vCPUs (AMD EPYC)."]}